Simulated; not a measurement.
{"series": "Crystals in I4/mcm with 4 Tl and 2 X in the primitive cell: Hall coefficients", "what_changes": "the element X, and at times its site or the structure's type", "about": "These values are gathered from the members' own records, and the series may have further members that aren't given here. A pair of members is compared in the methods that have both. The methods disagree on it if two put it in opposite orders, each by more than any stated margin, and it's otherwise too close to tell if one is within that margin. Signs are counted likewise. A percentage is null where the mean size is within the margin. Agreement between methods doesn't show that they're right.", "quantities": [{"quantity": "the mean weak-field Hall coefficient at 295 K, for equal mean free paths, in 1e-10 m³/C", "methods_and_checks": ["Plane-wave PAW DFT, on perfect crystals at zero pressure, some of which may really be disordered, or stable only at another pressure or temperature. The main method is r²SCAN. Every method takes the main one's 0 K lattice. The transport is semiclassical, and the scattering isn't calculated: all states are assumed to have equal paths. The mean is a third of the Hall tensor's trace, and is negative for electrons. Our Hall coefficients missed their lab check, which was fixed beforehand for equal paths. In 15 nonmagnetic compounds at room temperature, two of them silicides and none an aluminide, the main method's differed from the measured ones by a median 59%, with one sign wrong, and 5 of 14 elements' signs were wrong too. For equal times the compounds' differed by 57%, with no sign wrong. With the phonons' own scattering they differed by 39%, with no sign wrong, in the 14 that gave a value. Most of the measurements are of films or were read off figures, and three doubtful ones were left out. Other studies of three of our worst misses, which we looked for only afterwards, differ from those used by up to tenfold and lie nearer to ours, so these figures may overstate our errors up to twofold."], "members": [{"member": "PdTl2 (I4/mcm)", "note": "The mean Hall coefficient's sign depends on the scattering: r²SCAN's for equal paths is the opposite of that for equal times, and so may be wrong. In r²SCAN its bands' parts of the mean Hall coefficient for equal paths nearly cancel, so unequal scattering could change even its sign.", "r²SCAN": -1.32, "PBEsol": -1.13, "LAK": -1.62, "HSE06": -1.25, "r²SCAN with spin–orbit coupling": -1.54}, {"member": "PtTl2 (I4/mcm)", "note": "For a field along at least one axis, the Hall coefficient's sign depends on the scattering.", "r²SCAN": -4.11, "PBEsol": -3.71, "LAK": -4.84, "HSE06": -3.4, "r²SCAN with spin–orbit coupling": -2.91}, {"member": "AuTl2 (I4/mcm)", "note": "In r²SCAN its bands' parts of the mean Hall coefficient for equal paths nearly cancel, so unequal scattering could change even its sign.", "r²SCAN": -2.6, "PBEsol": -2.54, "LAK": -2.38, "HSE06": -2.15, "r²SCAN with spin–orbit coupling": -1.7}], "agreement": {"margin": 0.05, "all methods": {"on_each_member's_sign": {"agree": 3, "disagree": 0}, "on_each_pair's_order": {"agree": 3, "disagree": 0}}, "PBEsol against r²SCAN": {"on_each_member's_sign": {"agree": 3, "disagree": 0}, "on_each_pair's_order": {"agree": 3, "disagree": 0}, "mean_difference": 0.217, "mean_absolute_difference_as_percent_of_the_mean_size": 8.1, "mean_absolute_difference_in_changes_between_members_as_percent_of_their_mean_size": 12.2}, "LAK against r²SCAN": {"on_each_member's_sign": {"agree": 3, "disagree": 0}, "on_each_pair's_order": {"agree": 3, "disagree": 0}, "mean_difference": -0.27, "mean_absolute_difference_as_percent_of_the_mean_size": 15.6, "mean_absolute_difference_in_changes_between_members_as_percent_of_their_mean_size": 34.1}, "HSE06 against r²SCAN": {"on_each_member's_sign": {"agree": 3, "disagree": 0}, "on_each_pair's_order": {"agree": 3, "disagree": 0}, "mean_difference": 0.41, "mean_absolute_difference_as_percent_of_the_mean_size": 15.3, "mean_absolute_difference_in_changes_between_members_as_percent_of_their_mean_size": 22.9}, "r²SCAN with spin–orbit coupling against r²SCAN": {"on_each_member's_sign": {"agree": 3, "disagree": 0}, "on_each_pair's_order": {"agree": 3, "disagree": 0}, "mean_difference": 0.627, "mean_absolute_difference_as_percent_of_the_mean_size": 28.9, "mean_absolute_difference_in_changes_between_members_as_percent_of_their_mean_size": 50.9}}}, {"quantity": "the mean weak-field Hall coefficient at 295 K, for equal relaxation times, in 1e-10 m³/C", "methods_and_checks": ["Plane-wave PAW DFT, on perfect crystals at zero pressure, some of which may really be disordered, or stable only at another pressure or temperature. The main method is r²SCAN. Every method takes the main one's 0 K lattice. The transport is semiclassical, and the scattering isn't calculated: all states are assumed to have equal times. The mean is a third of the Hall tensor's trace, and is negative for electrons. Our Hall coefficients missed their lab check, which was fixed beforehand for equal paths. In 15 nonmagnetic compounds at room temperature, two of them silicides and none an aluminide, the main method's differed from the measured ones by a median 59%, with one sign wrong, and 5 of 14 elements' signs were wrong too. For equal times the compounds' differed by 57%, with no sign wrong. With the phonons' own scattering they differed by 39%, with no sign wrong, in the 14 that gave a value. Most of the measurements are of films or were read off figures, and three doubtful ones were left out. Other studies of three of our worst misses, which we looked for only afterwards, differ from those used by up to tenfold and lie nearer to ours, so these figures may overstate our errors up to twofold."], "members": [{"member": "PdTl2 (I4/mcm)", "note": "The mean Hall coefficient's sign depends on the scattering: r²SCAN's for equal paths is the opposite of that for equal times, and so may be wrong. In r²SCAN its bands' parts of the mean Hall coefficient for equal paths nearly cancel, so unequal scattering could change even its sign.", "r²SCAN": 0.273, "PBEsol": 0.449, "LAK": -0.136, "HSE06": 0.091, "r²SCAN with spin–orbit coupling": 0.916}, {"member": "PtTl2 (I4/mcm)", "note": "For a field along at least one axis, the Hall coefficient's sign depends on the scattering.", "r²SCAN": -0.15, "PBEsol": 0.034, "LAK": -0.573, "HSE06": 0.384, "r²SCAN with spin–orbit coupling": 1.51}, {"member": "AuTl2 (I4/mcm)", "note": "In r²SCAN its bands' parts of the mean Hall coefficient for equal paths nearly cancel, so unequal scattering could change even its sign.", "r²SCAN": -2.9, "PBEsol": -2.86, "LAK": -3.11, "HSE06": -3.06, "r²SCAN with spin–orbit coupling": -1.47}], "agreement": {"margin": 0.05, "all methods": {"on_each_member's_sign": {"agree": 1, "disagree": 2}, "on_each_pair's_order": {"agree": 2, "disagree": 1}}, "PBEsol against r²SCAN": {"on_each_member's_sign": {"agree": 2, "disagree": 0, "too_close_to_tell": 1}, "on_each_pair's_order": {"agree": 3, "disagree": 0}, "mean_difference": 0.133, "mean_absolute_difference_as_percent_of_the_mean_size": 12.0, "mean_absolute_difference_in_changes_between_members_as_percent_of_their_mean_size": 4.5}, "LAK against r²SCAN": {"on_each_member's_sign": {"agree": 2, "disagree": 1}, "on_each_pair's_order": {"agree": 3, "disagree": 0}, "mean_difference": -0.347, "mean_absolute_difference_as_percent_of_the_mean_size": 31.4, "mean_absolute_difference_in_changes_between_members_as_percent_of_their_mean_size": 6.7}, "HSE06 against r²SCAN": {"on_each_member's_sign": {"agree": 2, "disagree": 1}, "on_each_pair's_order": {"agree": 2, "disagree": 1}, "mean_difference": 0.064, "mean_absolute_difference_as_percent_of_the_mean_size": 26.4, "mean_absolute_difference_in_changes_between_members_as_percent_of_their_mean_size": 22.6}, "r²SCAN with spin–orbit coupling against r²SCAN": {"on_each_member's_sign": {"agree": 2, "disagree": 1}, "on_each_pair's_order": {"agree": 2, "disagree": 1}, "mean_difference": 1.24, "mean_absolute_difference_as_percent_of_the_mean_size": 112.3, "mean_absolute_difference_in_changes_between_members_as_percent_of_their_mean_size": 32.1}}}, {"quantity": "the transverse magnetoresistance at 295 K, in 10 T and for a path of 10 nm, in %", "methods_and_checks": ["Plane-wave PAW DFT, on perfect crystals at zero pressure, some of which may really be disordered, or stable only at another pressure or temperature. The main method is r²SCAN. Every method takes the main one's 0 K lattice. The transport is semiclassical, and the scattering isn't calculated: all states are assumed to have equal paths. It's a mean over three axes at right angles, and has no lab check."], "members": [{"member": "PdTl2 (I4/mcm)", "r²SCAN": 3.0, "PBEsol": 3.0, "LAK": 3.0, "HSE06": 2.9, "r²SCAN with spin–orbit coupling": 2.6}, {"member": "PtTl2 (I4/mcm)", "r²SCAN": 2.9, "PBEsol": 2.9, "LAK": 3.0, "HSE06": 3.0, "r²SCAN with spin–orbit coupling": 2.0}, {"member": "AuTl2 (I4/mcm)", "r²SCAN": 3.2, "PBEsol": 3.2, "LAK": 3.4, "HSE06": 3.4, "r²SCAN with spin–orbit coupling": 2.5}], "agreement": {"margin": 0.01, "all methods": {"on_each_member's_sign": {"agree": 3, "disagree": 0}, "on_each_pair's_order": {"agree": 1, "disagree": 2}}, "PBEsol against r²SCAN": {"on_each_member's_sign": {"agree": 3, "disagree": 0}, "on_each_pair's_order": {"agree": 3, "disagree": 0}, "mean_difference": 0.0, "mean_absolute_difference_as_percent_of_the_mean_size": 0.0, "mean_absolute_difference_in_changes_between_members_as_percent_of_their_mean_size": 0.0}, "LAK against r²SCAN": {"on_each_member's_sign": {"agree": 3, "disagree": 0}, "on_each_pair's_order": {"agree": 2, "disagree": 0, "too_close_to_tell": 1}, "mean_difference": 0.1, "mean_absolute_difference_as_percent_of_the_mean_size": 3.3, "mean_absolute_difference_in_changes_between_members_as_percent_of_their_mean_size": 66.7}, "HSE06 against r²SCAN": {"on_each_member's_sign": {"agree": 3, "disagree": 0}, "on_each_pair's_order": {"agree": 2, "disagree": 1}, "mean_difference": 0.0667, "mean_absolute_difference_as_percent_of_the_mean_size": 4.4, "mean_absolute_difference_in_changes_between_members_as_percent_of_their_mean_size": 100.0}, "r²SCAN with spin–orbit coupling against r²SCAN": {"on_each_member's_sign": {"agree": 3, "disagree": 0}, "on_each_pair's_order": {"agree": 2, "disagree": 1}, "mean_difference": -0.667, "mean_absolute_difference_as_percent_of_the_mean_size": 22.0, "mean_absolute_difference_in_changes_between_members_as_percent_of_their_mean_size": 166.7}}}]}